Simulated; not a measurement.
{"formula": "BeTe", "space_group": "P6_3mc", "property": "orbital make-up of the electronic states", "method": {"name": "r²SCAN, with Löwdin's projections of the states", "program": "our DFT code", "known_error": "In our tests on 61 crystals, our DFT code and VASP agreed within 0.05 eV on a centre and 1 point on a share nine times in ten, but another choice of orbitals often changes a share by 10 to 60% of itself, and typically moves a centre by 0.1 eV, or by 0.3 for an early metal's d and 0.7 for a metal's p."}, "notes": ["Our DFT code projects the states on free atoms' orbitals, made orthogonal by Löwdin's method, and our own script averages over energy, so counts and shares are approximate.", "A shell's centre is the mean energy of the middle 80% of its filled states, over all its element's atoms, and its marks are the means around their 10% and 90% points. Its count includes its share of the bonds, so a formally empty shell has one too.", "Energies are from the valence-band top, and states are counted down to −17 eV. A shell may have gaps between its marks, so its centre is a mean and needn't be a level. Weight in a distant band can pull a mark far out, and the centre too.", "The shares of the highest filled and the lowest empty state are means over any states that are degenerate with them. Those within 0.3 eV can differ, since a flatter band nearby can outweigh that state.", "These states are calculated without spin–orbit coupling, which would split Te 5p.", "The remaining notes are on the crystal's structure and ground state.", "The gap in r²SCAN is typically 20 to 30% too narrow, by our tests.", "With spin–orbit coupling a gap in r²SCAN is usually too narrow, so it needn't be nearer the real one than the gap without."], "caution": "Some of these results are doubtful; see the notes after them.", "structure": {"cell": {"a": 3.987, "c": 6.582}, "sites": [["Be", "2b", "1/3", "2/3", 0], ["Te", "2b", "1/3", "2/3", 0.3736]], "relaxed_in": "r²SCAN", "starting_structure": "a calculated one from the Materials Project"}, "values": {"filled_shells": {"Te 5s": {"electrons_per_atom": 1.4, "centre_eV": -11.3, "lower_mark_eV": -12.1, "upper_mark_eV": -9.2}, "Te 5p": {"electrons_per_atom": 4.1, "centre_eV": -2.91, "lower_mark_eV": -5.1, "upper_mark_eV": -1.2}}, "shares_within_0.3_eV_of_the_valence_band_top_percent": {"Te 5p": 87, "the rest": 13}, "shares_within_0.3_eV_of_the_conduction_band_bottom_percent": {"Te 5s": 12, "Te 5p": 8, "the rest": 80}, "shares_of_the_highest_filled_state_percent": {"Te 5p": 90, "the rest": 10}, "shares_of_the_lowest_empty_state_percent": {"Te 5s": 11, "Te 5p": 7, "the rest": 82}}, "ground_state": {"method": "r²SCAN", "program": "our DFT code", "energy_above_hull_meV_per_atom": 6, "magnetic_order": "none"}, "notes_on_the_results": {"notes": ["The rest of the states lies in shells that aren't named, such as most elements' outer s, or in no orbital, as between the atoms. At the conduction-band bottom it is so large that the named shells are a poor description.", "The remaining notes are on the crystal's structure and ground state.", "The crystal lies 6 meV per atom above another structure of this formula, one from the Materials Project in space group F-43m."]}, "run_times": {"this_property": ["Our DFT code, r²SCAN single point with density of states (4 atoms, 196 k-points, 2,304-point k-mesh for the density of states): 12 s on 4 vCPUs (AMD EPYC)."]}}